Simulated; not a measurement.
{"formula": "PbSn3Te4", "space_group": "Pm-3m", "property": "spin–orbit splittings at the band edges", "method": {"name": "r²SCAN with spin–orbit coupling", "program": "dft", "known_error": "In our tests on 11 semiconductors with no atom heavier than tellurium, r²SCAN's split-off energies were typically 5% under the measured ones (in Carrier and Wei, arXiv:cond-mat/0403409), while its gaps are usually too narrow, and its spin splittings have had only one test against measurement (Sakano et al., arXiv:1205.3005)."}, "notes": ["The bands, and so the gap, were made self-consistent with spin–orbit coupling, with no atom moved.", "The remaining notes are on the crystal's structure and ground state.", "Without spin–orbit coupling, the gap in r²SCAN+rVV10 of a compound of Pb, Bi or Po can be far wider than the real one, as it is in PbTe and Bi₂Te₃."], "structure": {"cell": {"a": 6.375}, "sites": [["Pb", "1a", 0, 0, 0], ["Sn", "3c", 0, 0.5, 0.5], ["Te", "1b", 0.5, 0.5, 0.5], ["Te", "3d", 0.5, 0, 0]], "relaxed_in": "r²SCAN+rVV10", "starting_structure": "an ordered model of a disordered alloy, made by putting other elements into a structure from the Materials Project or the Crystallography Open Database and relaxing it with the learned potential PET-OMat"}, "values": {"r²SCAN_gap_without_the_coupling_eV": 0.11, "r²SCAN_gap_with_the_coupling_eV": 0.0}, "ground_state": {"method": "r²SCAN+rVV10", "program": "dft", "energy_above_hull_meV_per_atom": 5, "magnetic_order": "none"}, "notes_on_the_results": {"notes": ["With the coupling any gap is under 0.05 eV in this functional, so there are no band edges to tell of."]}, "run_times": {"this_property": ["r²SCAN single point, 2 runs (8 atoms): 4 s (32 k-points) and 5 s (128 k-points) on 4 vCPUs (AMD EPYC).", "r²SCAN single point with band energies, 4 runs (8 atoms, 5×5×5 k-mesh): from 5 s (bands at 9 k-points) to 9 s (bands at 36 k-points) on 4 vCPUs (AMD EPYC), summing to 26 s.", "r²SCAN+SOC single point with band energies (8 atoms, 54 k-points, with a search for the band edges over many further k-points): 9 s on 16 vCPUs (AMD EPYC).", "Together these used 4.7 vCPU-minutes."]}}